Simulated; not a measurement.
{"formula": "Ca2AuP", "space_group": "P2_1/m", "property": "refractive index and optical absorption", "method": {"name": "r²SCAN by independent particles, moved to HSE06's gap, without excitons, local fields, phonons or spin–orbit coupling", "program": "dft", "known_error": "In our tests on 54 crystals with direct gaps over 1.2 eV, it missed the refractive index measured below the gap by 3% on average, while Abbe numbers were about a quarter too high, and absorption near the edge was often only half the measured."}, "notes": ["If p, d or f levels of Au form a band edge, spin–orbit coupling mixes them, which can brighten a weak or forbidden transition, though not one that parity forbids, and can shrink the spread between polarisations.", "Coordinates of k are in the reciprocal axes of the conventional cell."], "structure": {"cell": {"a": 5.859, "b": 4.402, "c": 7.793, "beta": 109.87}, "sites": [["Ca", "2e", 0.2194, 0.25, 0.4315], ["Ca", "2e", 0.2323, 0.25, 0.9322], ["Au", "2e", 0.6787, 0.25, 0.7912], ["P", "2e", 0.6748, 0.25, 0.2944]], "relaxed_in": "r²SCAN", "starting_structure": "a calculated one from the Alexandria database"}, "values": {"refractive_index_at_long_wavelengths": 3.5, "electronic_permittivity": 12.3, "refractive_index_at_589_nm": 4.4, "refractive_index_at_589_nm_by_polarisation": {"along c": 3.61, "perpendicular to the bc plane": 4.74, "along b": 4.82}, "birefringence_at_long_wavelengths": 0.065, "birefringence_at_589_nm": 1.206, "abbe_number": null, "onset_of_direct_absorption_at_1_per_μm_eV": 1.38, "onset_above_band_gap_eV": 0.5, "onset_of_direct_absorption_at_10_per_μm_eV": 1.82, "direct_absorption_at_589_nm_per_μm": 28, "efficiency_of_an_ideal_solar_cell_0.5_μm_thick_by_direct_absorption_percent": 18.1}, "ground_state": {"method": "r²SCAN", "program": "dft", "energy_above_hull_meV_per_atom": 21, "magnetic_order": "none"}, "notes_on_the_results": {"notes": ["Every transition is moved up by 0.25 eV, which makes the least direct gap 1.38 eV, as in HSE06. The band gap in HSE06 is 0.88 eV, and without phonons nothing is absorbed between the two.", "The transition across r²SCAN's least direct gap, at a point near k = (0.13, 0, 0.43), is weak: its Kane energy 2|p|²/m is 0.96 eV, as a mean over polarisations. The first transition at that point whose mean Kane energy is 1 eV or more lies 0.12 eV higher.", "Some polarisation reaches 1 per μm at 1.38 eV, and at 1.76 eV all of them do, a spread of 0.39 eV. The first polarisation lies at 36° from c and the last along b, 90° apart.", "Up to 8 eV, the mean ε₂, smoothed by 0.1 eV, has a peak of 19 at 2.7 eV.", "Light of 589 nm lies above the direct gap, so the index there is the real part of a complex one, which we haven't tested and which can change fast with the wavelength. The mean index doesn't rise from 656 nm to 486, where it is 4.69 and 4.31, so it has no Abbe number.", "Sunlight (AM1.5G) offers 52.1 mA/cm² above the band gap of 0.88 eV, of which a film 500 nm thick on a mirror, with no reflection at its front, absorbs 33.7 by direct transitions. With only the radiative loss of a perfect absorber with that gap, a film's efficiency would be 18.1%. With so indirect a gap a real film also absorbs with a phonon's help, as silicon does, and could be far more efficient.", "The onsets share the error of HSE06's gap. In our tests on 27 semiconductors to which it gave under 1 eV, HSE06 missed the measured gap by 0.2 eV on average.", "The remaining notes are on the crystal's structure and ground state.", "At its size, the gap in r²SCAN is typically 20 to 40% too narrow, by our tests, and can be under half the real one."]}, "run_times": {"this_property": ["HSE06 single point with band energies (8 atoms, 90 k-points, bands at 7 k-points): 22 s on 16 vCPUs (AMD EPYC).", "r²SCAN single point with independent-particle optics (8 atoms, 160 k-points, 80-point k-mesh for the optics, 100 bands, k·p interpolation between the k-points): 46 s on 4 vCPUs (AMD EPYC).", "r²SCAN single point with independent-particle optics (8 atoms, 160 k-points, 1 k-point for the optics, 33 empty bands): 21 s on 4 vCPUs (AMD EPYC).", "Together these used 10 vCPU-minutes."]}}